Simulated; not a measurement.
{"material": "amorphous Ge₁₃Se₅₂Te₃₅", "family": "infrared chalcogenide glasses", "design": {"base": "Se", "second": "Ge", "second_percent": 13, "third": "Te", "third_percent": 35, "fourth": null, "fourth_percent": 0}, "nominal_atomic_percent": {"Ge": 13.0, "Se": 52.0, "Te": 35.0}, "method": "One cell of this glass, which learned potentials quenched from the melt and DFT then relaxed. One cell's values scatter about the glass's. The melts were cooled under a load, which was chosen to bring six trial glasses near their measured densities. So fast a quench leaves more disorder than a real glass has, and the composition may really crystallise or unmix. VASP then calculated the cells in r²SCAN+rVV10 at one k-point, without spin. A cell counts as relaxed if no force is over 0.15 eV/Å. A learned potential proposes how the ions follow a strain or a field, and directions in which it slides are pinned. That can leave one cell's modulus a fifth too high. The moduli are Voigt's averages, an upper bound. Neighbours are counted within 0.4 Å of the sum of their covalent radii but not across four-membered rings, and their means are over the atoms. The mean bond length averages each kind of bond's median. The formation energy is from the elements' crystals and molecules, whose runs had their own cutoff and k-meshes, with no correction. The electrons' responses are plain r²SCAN's. The spectrum is of independent electrons on a finer mesh, with the empty bands raised by HSE06's shift. Tauc's line is fitted where α is 100,000 to 400,000 per cm. The index is at 1550 nm, from that spectrum alone. The index leaves out the defects' absorption, below the Tauc gap or under 0.25 eV in r²SCAN. A nearly gapless cell's index can be a fifth from the others'.", "check_against_measurements": {"summary": "Against measurements on chalcogenide films and glasses, this method's mean error, and its root-mean-square error in a change, were: density 3% low and 4% (32 cases, and 1 with no value); Young's modulus 14% low and 20% (32 cases); index 7% high and 11% (18 cases); dielectric constant κ 4% high and 24% (8 cases, and 2 with no value); Tauc gap 22% low and 29% (27 cases). Over amorphous materials of all sorts, they were 1% high and 2% for 50 bond lengths, and 1% high and 13% for 53 coordination numbers. Between like materials the Tauc gap did no better than predicting no change. There were too few cases to judge dielectric constant κ. No formation energy or thermal conductivity was compared.", "properties": {"density": {"bar": "met", "least_change_taken_as_resolved": "10%"}, "Young's modulus": {"bar": "missed, with an error in a change of 20%, against a bar of 13% and 44% for predicting no change", "least_change_taken_as_resolved": "22%"}, "refractive index": {"bar": "missed, with an error in a change of 11%, against a bar of 3.5% and 22% for predicting no change", "least_change_taken_as_resolved": "13%"}, "mean bond length": {"bar": "missed, with an error in a change of 2.7% among films, against a bar of 2% and 22% for predicting no change", "least_change_taken_as_resolved": "4%"}, "mean coordination number": {"bar": "missed, with an error in a change of 13% (15% among films), against a bar of 10% and 69% for predicting no change", "least_change_taken_as_resolved": "17%"}}, "failed": {"Tauc gap, between like materials": "an error in a change of 29%, against a bar of 9% and 24% for predicting no change"}}, "atoms_in_the_cell": {"Ge": 13, "Se": 52, "Te": 35}, "density_g_per_cm3": 4.769, "youngs_modulus_gpa": 15.173, "mean_coordination": 2.34, "mean_bond_length_angstrom": 2.514, "formation_energy_ev_per_atom": -0.023, "refractive_index": 3.093, "tauc_gap_ev": 1.135, "bulk_modulus_gpa": 12.654, "shear_modulus_gpa": 5.835, "hse06_gap_between_levels_at_gamma_ev": 1.399, "failures": ["It gave no response to a field. The electrons didn't reach self-consistency."], "structure_from_the_learned_potential": {"cubic_cell_side_angstrom": 14.795, "positions_angstrom": {"Ge": [[3.876, 3.096, 1.697], [10.223, 12.112, 8.054], [13.186, 13.985, 14.271], [3.997, 0.797, 14.481], [14.24, 1.278, 5.233], [10.592, 2.856, 10.337], [13.289, 13.238, 6.805], [13.512, 1.739, 12.617], [4.878, 11.552, 3.835], [1.873, 13.358, 5.067], [8.587, 14.575, 10.343], [11.711, 2.579, 4.124], [6.578, 12.874, 13.872]], "Se": [[0.007, 7.698, 3.054], [9.929, 1.068, 8.92], [13.565, 11.612, 8.511], [14.545, 12.301, 5.015], [8.086, 12.788, 8.788], [10.752, 3.661, 2.24], [3.687, 10.719, 9.609], [4.815, 13.521, 0.51], [12.641, 0.42, 3.684], [9.962, 6.204, 5.387], [12.951, 2.902, 10.635], [2.927, 12.58, 7.063], [13.817, 3.59, 4.81], [7.493, 3.953, 11.713], [1.645, 5.619, 8.733], [12.097, 1.314, 14.491], [14.682, 13.588, 1.28], [14.13, 14.288, 12.117], [11.022, 13.213, 6.109], [5.165, 0.168, 5.521], [3.412, 1.538, 8.794], [9.803, 13.67, 12.176], [4.65, 5.395, 11.199], [0.425, 8.975, 10.646], [2.512, 1.166, 1.49], [6.476, 0.635, 11.014], [0.671, 8.062, 14.379], [3.056, 0.35, 12.349], [8.381, 11.453, 4.471], [6.925, 10.657, 14.669], [0.478, 3.035, 13.555], [9.946, 9.895, 7.258], [5.362, 2.715, 14.639], [9.482, 2.879, 12.428], [1.726, 0.928, 4.717], [2.837, 12.477, 3.103], [13.441, 5.302, 0.41], [5.754, 9.623, 7.101], [10.356, 2.425, 6.046], [10.119, 4.823, 9.074], [4.903, 9.255, 3.44], [11.685, 7.726, 5.19], [11.719, 12.123, 14.076], [14.742, 8.557, 6.764], [11.776, 12.354, 9.847], [3.548, 6.628, 1.774], [5.228, 3.39, 3.625], [2.281, 11.612, 13.26], [13.923, 0.607, 7.489], [2.185, 4.733, 1.644], [7.47, 0.695, 5.386], [0.83, 7.042, 5.162]], "Te": [[14.775, 11.055, 1.062], [4.443, 5.749, 4.618], [14.463, 6.337, 10.15], [9.61, 9.351, 12.942], [3.044, 9.124, 13.507], [5.719, 0.485, 8.363], [6.962, 12.631, 2.706], [5.858, 9.806, 12.441], [5.296, 7.446, 9.875], [11.196, 5.602, 14.019], [7.902, 1.028, 2.891], [13.831, 9.189, 12.773], [8.195, 3.787, 2.862], [12.824, 7.261, 7.856], [7.896, 7.296, 4.088], [12.62, 6.288, 2.783], [8.528, 14.567, 14.178], [3.199, 3.155, 6.866], [4.113, 6.132, 13.686], [12.628, 10.377, 2.706], [2.18, 2.668, 11.726], [5.406, 12.265, 6.391], [2.755, 8.116, 8.796], [6.702, 6.641, 14.633], [10.817, 12.248, 1.621], [9.098, 9.406, 2.942], [11.187, 8.354, 10.861], [1.663, 11.665, 10.781], [8.933, 8.657, 9.213], [5.283, 4.89, 7.189], [11.838, 4.216, 7.248], [5.769, 12.51, 11.462], [3.754, 8.686, 5.826], [8.126, 6.422, 12.285], [10.965, 8.168, 0.318]]}}, "structure_relaxed_by_dft": {"cubic_cell_side_angstrom": 14.908, "positions_angstrom": {"Ge": [[3.868, 3.197, 1.594], [10.306, 12.214, 8.09], [13.315, 14.068, 14.196], [3.921, 0.924, 14.416], [14.368, 1.329, 5.287], [10.567, 2.865, 10.355], [13.377, 13.316, 6.768], [13.59, 1.723, 12.471], [4.809, 11.72, 3.757], [1.878, 13.549, 5.077], [8.518, 14.646, 10.292], [11.86, 2.716, 4.19], [6.486, 12.926, 13.861]], "Se": [[0.068, 7.86, 3.555], [9.698, 1.196, 8.882], [13.64, 11.719, 8.51], [14.664, 12.476, 4.961], [8.116, 12.916, 8.644], [10.982, 3.743, 2.241], [3.422, 10.558, 9.608], [4.772, 13.761, 0.365], [12.769, 0.552, 3.699], [9.909, 6.573, 5.692], [12.95, 2.633, 10.36], [2.961, 12.684, 7.014], [13.955, 3.671, 4.994], [7.643, 4.004, 11.938], [2.087, 5.055, 8.344], [12.208, 1.28, 14.385], [14.803, 13.739, 1.139], [14.332, 14.395, 12.067], [11.106, 13.195, 6.064], [5.358, 0.354, 5.4], [3.469, 1.588, 8.579], [9.728, 13.685, 12.103], [4.616, 5.481, 11.622], [0.698, 7.887, 11.398], [2.457, 1.294, 1.344], [6.343, 0.398, 11.003], [0.322, 7.708, 0.26], [2.98, 0.333, 12.322], [8.388, 11.777, 4.354], [6.744, 10.735, 14.785], [0.429, 3.162, 13.24], [10.021, 9.915, 7.538], [5.249, 2.879, 14.551], [9.612, 2.825, 12.521], [1.751, 1.005, 4.783], [2.802, 12.738, 3.065], [13.909, 5.517, 0.576], [5.809, 9.877, 7.073], [10.353, 2.645, 6.004], [10.117, 4.883, 9.155], [4.836, 9.402, 3.494], [11.647, 8.003, 5.254], [11.854, 12.183, 13.986], [0.043, 8.407, 7.209], [11.906, 12.61, 9.825], [3.51, 6.733, 2.195], [5.3, 3.398, 3.493], [2.289, 11.904, 13.195], [13.974, 0.57, 7.511], [2.186, 4.84, 1.792], [7.714, 0.607, 5.264], [0.836, 6.891, 5.574]], "Te": [[14.743, 11.201, 1.115], [4.724, 5.755, 4.582], [14.331, 5.912, 10.469], [9.729, 9.347, 13.44], [3.075, 9.495, 13.629], [5.712, 0.516, 8.244], [6.85, 12.811, 2.582], [5.693, 9.762, 12.597], [5.425, 7.199, 9.938], [11.885, 5.832, 14.097], [8.101, 1.087, 2.796], [14.07, 8.782, 13.265], [8.451, 3.813, 2.782], [13.021, 7.246, 8.405], [7.879, 7.551, 4.21], [12.724, 6.65, 3.227], [8.442, 14.629, 14.064], [3.585, 3.696, 6.874], [4.169, 6.472, 13.945], [12.54, 10.715, 2.724], [2.126, 2.571, 11.43], [5.415, 12.448, 6.29], [2.949, 7.947, 8.943], [6.756, 6.511, 0.139], [10.826, 12.5, 1.352], [9.069, 9.624, 2.995], [11.173, 8.412, 11.222], [1.48, 11.682, 10.753], [8.948, 8.936, 9.607], [6.217, 4.462, 6.855], [11.873, 4.314, 7.359], [5.728, 12.491, 11.433], [3.882, 8.721, 5.917], [8.262, 6.42, 12.754], [11.223, 8.188, 0.695]]}}, "run_times": ["melt and quench on a learned NEP in LAMMPS, and an anneal on PET-MAD-S 1.6, 6 runs (100 atoms): 629 to 913 s each on 4 vCPUs (AMD EPYC, Intel Xeon).", "r²SCAN+rVV10 relaxation in VASP, 6 runs (100 atoms): 681 to 3,187 s each on 16 vCPUs (AMD EPYC, Intel Xeon).", "r²SCAN response to a field in VASP, with no result, 2 runs: 131 to 3,984 s each on 16 vCPUs (AMD EPYC, Intel Xeon).", "r²SCAN+rVV10 elastic constants in VASP, 6 runs (100 atoms): 901 to 1,579 s each on 16 vCPUs (AMD EPYC, Intel Xeon).", "HSE06 levels in VASP, 4 runs (100 atoms): 192 to 263 s each on 16 vCPUs (AMD EPYC, Intel Xeon).", "r²SCAN optical spectrum in VASP, 4 runs (100 atoms): 453 to 803 s each on 16 vCPUs (AMD EPYC, Intel Xeon).", "r²SCAN response to a field in VASP, 2 runs (100 atoms): 2,876 to 6,199 s each on 16 vCPUs (AMD EPYC).", "r²SCAN+rVV10 force constants in VASP, 2 runs (100 atoms): 690 to 1,018 s each on 16 vCPUs (AMD EPYC, Intel Xeon)."]}